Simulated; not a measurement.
{"formula": "RuSn6Bi2", "space_group": "P-62m", "property": "optical response and colour of a metal", "method": {"name": "r²SCAN+rVV10", "program": "dft", "known_error": "In our tests on 21 metals, its reflectance near 633 nm missed the measured one by 4 percentage points in the median, but by 19 to 28 in copper, TiN and AuAl₂, and in an earlier test by 38 in VN."}, "notes": ["The spectrum is that of independent particles, without local fields or spin–orbit coupling. The free electrons' damping isn't calculated, but taken as 0.1 eV. The transitions between bands are smeared by 0.1 eV, and their lifetimes, which would smooth peaks and dips, are left out.", "A reflectance is a flat surface's at normal incidence, and the colour is that of its mirror reflection in daylight. They and ε are means over polarisations. The film is free-standing and has that mean ε, and the sunlight is AM1.5G. The sphere is far smaller than the wavelength, and a value for a range is a mean over photon energy. The dip is the lowest clear local minimum from 390 to 750 nm, and its place is only rough.", "The lowest plasmon is taken as the first energy at which ε₁ rises through zero with an ε₂ under 2, or under 5 if that zero is sharp. The strongest peak of energy loss can lie far higher. Over 8 eV ε₁ often grazes zero, so the plasmon can be many eV wide, and another zero could have counted. Its energy hasn't been tested against measurement."], "values": {"unscreened_plasma_energy_of_free_electrons_eV": 4.23, "least_unscreened_plasma_energy_over_polarisations_eV": 3.83, "polarisation_of_plasmon_and_onset": "along c", "lowest_plasmon_eV": 14.89, "interband_onset_eV": null, "reflectance_percent": {"450 nm": 66, "550 nm": 64, "633 nm": 65, "650 nm": 64}, "permittivity_at_633_nm": {"ε1": -7.1, "ε2": 32}, "dip_in_reflectance": {"wavelength_nm": 500, "reflectance_percent": 64}, "interband_ε2": {"0.5 eV": 94, "0.75 eV": 64, "1 eV": 69, "1.25 eV": 57, "1.5 eV": 43, "2 eV": 31, "3 eV": 21, "5 eV": 6.0}, "plasmonic_quality_−ε1/ε2_at_633_nm": 0.22, "colour_CIELAB": {"L*": 84, "a*": 1, "b*": -1, "C*": 2}, "sunlight_absorbed_by_an_opaque_piece_percent": 32, "daylight_through_a_10_nm_film_percent": 14, "width_of_hyperbolic_range_eV": 0.0, "absorption_of_a_small_sphere_in_water_um2_per_um3": {"400 to 700 nm": 9.5, "700 to 1350 nm": 3.1}, "mean_interband_ε2_from_800_to_2500_nm": 62}, "structure": {"cell": {"a": 8.112, "c": 4.158}, "sites": [["Ru", "1a", 0, 0, 0], ["Sn", "3f", 0.3468, 0, 0], ["Sn", "3g", 0.7706, 0, 0.5], ["Bi", "2d", "1/3", "2/3", 0.5]], "relaxed_in": "r²SCAN+rVV10", "starting_structure": "a calculated one from the Alexandria database"}, "ground_state": {"method": "r²SCAN+rVV10", "program": "dft", "energy_above_hull_meV_per_atom": 119, "magnetic_order": "none"}, "notes_on_the_results": {"notes": ["The free electrons' plasma energy is 4.23 eV (3.8 across c and 4.9 along c). The plasmon is given for light polarised along c, where the crystal conducts best. That polarisation's ε₁ first rises through zero at 2.25 eV, but with an ε₂ of 25 that is too damped to count as a plasmon. The lowest zero that is sharp, or has little loss, is the plasmon at 14.89 eV.", "For light polarised along c, the ε₂ of the transitions between bands is already over 1 at 0.3 eV, the lowest energy that is looked at, so no onset is given. A clear window, in which it stays under 1 just above the plasmon, is looked for only where the plasmon lies under 5 eV.", "At 633 nm, depending on the polarisation, it reflects 67% across c and 59% along c, a contrast of 8 points.", "The absorption of a small sphere of it in water has no strong, clear peak between 0.5 and 5 eV, but rises to 70 μm² per μm³ by 5 eV. The sphere's plasmon needs ε₁ near −3.5 and a small ε₂.", "From 0.72 eV to 1.07 eV, ε₁ is negative for one polarisation and positive for another. But to count as hyperbolic it has to be larger in size than ε₂ in both, and no such range is 0.05 eV wide. Within that stretch it comes nearest at 0.92 eV, where ε is 15 + 72i across c and −16 + 64i along c."]}, "run_times": {"this_property": ["r²SCAN+rVV10 single point with independent-particle optics (9 atoms, 297 k-points, 138 bands, k·p interpolation between the k-points): 2.0 min on 4 vCPUs (Intel Xeon)."]}}